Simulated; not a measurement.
{"formula": "Zr2Mn4Al3C3", "space_group": "C2/c", "property": "altermagnetism and spin splitting", "method": {"name": "r²SCAN", "program": "dft", "known_error": "Its classing of a given order agreed with a second analysis for all 137 antiferromagnets in our tests, so it is as sure as the calculated order and structure."}, "notes": ["The remaining notes are on the crystal's structure and ground state.", "A non-collinear magnetic order, of which none was calculated, may be lower.", "r²SCAN can give a metal moments that are too large, or that the real one lacks, and can choose the wrong order."], "structure": {"cell": {"a": 9.081, "b": 5.246, "c": 13.139, "beta": 103.26}, "sites": [["Zr", "8f", 0.0443, 0.0851, 0.8872], ["Mn", "8f", 0.1079, 0.4097, 0.0763], ["Mn", "8f", 0.2251, 0.4151, 0.423], ["Al", "4e", 0, 0.4234, 0.25], ["Al", "8f", 0.2462, 0.1593, 0.2497], ["C", "4c", 0.25, 0.25, 0], ["C", "8f", 0.0876, 0.2566, 0.5009]], "relaxed_in": "r²SCAN", "starting_structure": "a calculated one from the Open Quantum Materials Database"}, "values": {"is_altermagnet": false, "largest_spin_moment_within_a_sphere_μB": 2.27, "best_other_order_less_best_altermagnet_meV_per_magnetic_atom": -13}, "ground_state": {"method": "r²SCAN", "program": "dft", "energy_above_hull_meV_per_atom": 59, "magnetic_order": "antiferromagnetic"}, "notes_on_the_results": {"notes": ["In the calculated order, spins are parallel out to 2.62 Å, and opposed in all of the Mn1–Mn1 pairs at 2.64 Å and in all of the Mn1–Mn2 pairs at 2.65 Å. An element's sites are numbered as they come in the structure. The real crystal's pattern can be another.", "It isn't an altermagnet, since a translation takes one spin's atoms to the other's, which makes the two spins' bands the same at every k-point. Of the orders that were searched, the best altermagnet lies 13 meV per Mn higher."]}}